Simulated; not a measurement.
{"formula": "BiTaTe2", "space_group": "P1", "property": "orbital make-up of the electronic states", "method": {"name": "r²SCAN+rVV10, with Löwdin's projections of the states", "program": "our DFT code", "known_error": "In our tests on 61 crystals, our DFT code and VASP agreed within 0.05 eV on a centre and 1 point on a share nine times in ten, but another choice of orbitals often changes a share by 10 to 60% of itself, and typically moves a centre by 0.1 eV, or by 0.3 for an early metal's d and 0.7 for a metal's p."}, "notes": ["Our DFT code projects the states on free atoms' orbitals, made orthogonal by Löwdin's method, and our own script averages over energy, so counts and shares are approximate.", "A shell's centre is the mean energy of the middle 80% of its filled states, over all its element's atoms, and its marks are the means around their 10% and 90% points. Its count includes its share of the bonds, so a formally empty shell has one too.", "Energies are from the Fermi level, and states are counted down to −17 eV. A shell may have gaps between its marks, so its centre is a mean and needn't be a level. Weight in a distant band can pull a mark far out, and the centre too.", "Densities of states are of both spins, and are converged to about 5%, except beside narrow peaks and in dips. Those at the Fermi level are averaged over about 0.1 eV, so beside a steep edge they take in its tail.", "The rest of the states lies in shells that aren't named, such as most elements' outer s, or in no orbital, as between the atoms. Most metals' empty p shells aren't projected on, so their neighbours' counts and shares take in part of that weight.", "These states are calculated without spin–orbit coupling, which would split Bi 6p, Ta 5d and Te 5p."], "structure": {"cell": {"a": 3.534, "b": 6.631, "c": 9.925, "alpha": 84.41, "beta": 88.83, "gamma": 89.47}, "sites": [["Bi", "1a", 0, 0, 0], ["Bi", "1a", 0.1272, 0.5505, 0.0712], ["Ta", "1a", 0.1627, 0.1232, 0.5065], ["Ta", "1a", 0.6649, 0.76, 0.518], ["Te", "1a", 0.1484, 0.8276, 0.7232], ["Te", "1a", 0.1693, 0.5282, 0.3705], ["Te", "1a", 0.6531, 0.3476, 0.6654], ["Te", "1a", 0.6815, 0.0514, 0.3011]], "relaxed_in": "r²SCAN+rVV10", "starting_structure": "a calculated one from the Alexandria database"}, "values": {"filled_shells": {"Bi 6s": {"electrons_per_atom": 1.9, "centre_eV": -10.93, "lower_mark_eV": -12.8, "upper_mark_eV": -7.2}, "Bi 6p": {"electrons_per_atom": 2.9, "centre_eV": -2.65, "lower_mark_eV": -7.2, "upper_mark_eV": -0.8}, "Ta 5d": {"electrons_per_atom": 4.2, "centre_eV": -2.59, "lower_mark_eV": -7.1, "upper_mark_eV": -0.7}, "Te 5s": {"electrons_per_atom": 1.8, "centre_eV": -11.86, "lower_mark_eV": -13.1, "upper_mark_eV": -8.0}, "Te 5p": {"electrons_per_atom": 4.2, "centre_eV": -3.52, "lower_mark_eV": -5.8, "upper_mark_eV": -1.4}}, "states_at_the_fermi_level_per_eV_per_atom": 0.28, "mean_states_per_eV_per_atom_in_ranges_from_the_fermi_level": {"−1.5 to 0 eV": 0.54, "−0.3 to 0 eV": 0.23, "0 to 0.3 eV": 0.32, "0 to 1.5 eV": 0.5}, "shares_at_the_fermi_level_percent": {"Ta 5d": 42, "Bi 6p": 27, "Te 5p": 24, "Te 5s": 2, "Bi 6s": 1, "the rest": 3}, "states_at_the_fermi_level_per_eV_per_atom_of_its_element": {"Bi 6s": 0.013, "Bi 6p": 0.3, "Ta 5d": 0.47, "Te 5s": 0.009, "Te 5p": 0.14}}, "ground_state": {"method": "r²SCAN+rVV10", "program": "our DFT code", "energy_above_hull_meV_per_atom": 76, "magnetic_order": "none"}, "notes_on_the_results": {"notes": ["Within 1.5 eV of the Fermi level the density of states, per eV and atom and averaged over about 0.1 eV, is highest (0.81) at −0.85 eV. Within 1.5 eV of the Fermi level it is lowest (0.21) at −0.25 eV."]}, "run_times": {"this_property": ["Our DFT code, r²SCAN+rVV10 single point with density of states (8 atoms, 240 k-points, 1,330-point k-mesh for the density of states): 3.3 min on 16 vCPUs (Intel Xeon)."]}}